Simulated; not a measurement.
{"step": "CH3C(CH)O* → CH3C(C)O* + H*", "face": "MnP-type RhSi(011)", "about": "Part of a network of reactions for the thermal atomic layer deposition of RhSi on itself. The slab was cut from the crystal at rev-vdW-DF2's lattice (a = 5.570, b = 3.107, c = 6.393 Å), and is 7.0 Å thick, with its lowest 50% of atoms held and Si outermost. In rev-vdW-DF2 it had the lowest surface energy of 38 endings of 9 low-index faces that aren't polar, each in its smallest cell, at chemical potentials midway between those of the film's equilibria with its two neighbouring solids. In rev-vdW-DF2's tests of this slab with Cl, CO and an adatom, a finer k-mesh than the energies' moved an energy of adsorption by up to 0.02 eV (1.2%), and more held layers by 0.05 eV (3.8%), where the percentages are of those energies' mean size. The film is taken to be this form of the crystal, though it may grow in another, or be amorphous.", "method": "Plane-wave PAW DFT in our DFT code. rev-vdW-DF2 made the structures and vibrations, from starts that learned potentials proposed, and r²SCAN+rVV10, optB88-vdW and RPBE are single points on those structures. optB88-vdW is close kin to rev-vdW-DF2, so their agreement shows little, and RPBE has no dispersion, so it binds large fragments too weakly. A star marks what is adsorbed. Each fragment is alone in its cell on a clean face, where a film that grows is crowded and rough. Energies are electronic, with no zero-point energy unless they say so. The slab is Rh48Si48, with its lowest 48 atoms held, in a cell of 1.58 nm² by 25 Å, with a dipole correction. Its k-mesh is 2×2 shifted for structures and 2×2 shifted for energies, which are extrapolated from a Gaussian smearing of 0.2 eV. Each energy had a search for lower electronic states. rev-vdW-DF2's also tested for a magnet, and the other methods have spin only where it found one. Wavenumbers are with the slab held still, so by the reduced mass the stretch of a bond to one of its atoms is too low, by up to about half where that atom is much the lighter. Reactants and products are each at their lowest found, and apart, from runs that aren't among those timed here. Atoms count as bonded within 1.22 times the sum of their covalent radii plus 0.1 Å, and hollows of different stacking aren't told apart.", "search": "The learned potential PET-MAD began 18 scans and 40 guesses with the bonds half made, and refined the lowest, which it also tried at 24 other places. Another learned potential climbed from 32 copies of the lowest tops. DFT tried 4 of the lowest paths, and a lower one may exist. Moves between sites and conformers are taken to be faster than the step. One calculator jumped between all these structures, which is the likely cause of any warning on its trajectory's energy.", "known_errors": ["Against 15 barriers of small molecules on Ru, Rh, Ir and NiAl, derived from measurements (three are those of functionals that match molecular beams, one of them RPBE), the mean absolute error was 0.41 eV (46% of the mean size) in rev-vdW-DF2, 0.50 (55%) in r²SCAN+rVV10, 0.35 (39%) in optB88-vdW and 0.16 (18%) in RPBE. On average rev-vdW-DF2 put the 7 from the gas 0.56 eV (77%) too low, the 5 splittings on the surface 0.29 eV (31%) too low and the 3 recombinations 0.28 eV (22%) too high. In rev-vdW-DF2, 29 differences between them of over 0.2 eV (0.87 on average) were 58% off, and 86% had the right sign. So rev-vdW-DF2 missed our pass mark (0.2 eV and 25%, with differences under 50% off and 85% right in sign). RPBE met it. Trends between faces are barely tested. No measured case had a halogen, a precursor or a large ligand, or was on Mo or a silicide.", "A random 162 steps were searched again on PET-MAD alone, about three times as hard and from another seed. In rev-vdW-DF2 its top was over 0.1 eV lower (about 14% of a typical barrier) in 24, and that much higher in 11. Only 10 of the lower ones were converged saddles that lead to the products, and those were at most 0.5 eV lower.", "As a test of the program alone, VASP made r²SCAN+rVV10 single points on the same structures for 1099 steps of smaller fragments without spin. Its barriers differed from our DFT code's by a mean 0.004 eV (0.6% of their mean size), and by at most 0.03."], "outcome": "The top is a saddle that was converged on DFT's forces, with a negative curvature along its mode. DFT relaxations from its two sides gave the structures before and after it. Those could stop at 0.05 eV/Å, so either may be a shelf and no true minimum.", "top_above_the_reactants_eV": {"rev-vdW-DF2": 1.4, "r²SCAN+rVV10": 1.44, "optB88-vdW": 1.46, "RPBE": 1.51, "range": "0.11 eV, 8% of their mean size (0.06 eV without RPBE)"}, "reaction_energy_eV": {"rev-vdW-DF2": 0.83, "r²SCAN+rVV10": 0.82, "optB88-vdW": 0.81, "RPBE": 0.82, "range": "0.02 eV, 2% of their mean size (0.02 eV without RPBE)", "signs": "agree"}, "rates": {"about": "By transition-state theory, at kT/h over the highest in free energy of the top and the two sides, with no tunnelling, diffusion or count of equivalent paths. Where two fragments meet, a constant is per site, and is to be multiplied by both coverages. The adsorbate's atoms vibrate harmonically on a rigid slab, with imaginary modes and those under 50 cm⁻¹ raised to that, which understates the entropy of what is loosely bound.", "°C": [200, 300, 400], "forward": {"rev-vdW-DF2_zero_point_change_to_the_top_eV": -0.16, "rev-vdW-DF2_prefactor_over_the_top_at_300_°C_per_s": "9.3e+12", "log10_rate_constant_per_s": {"rev-vdW-DF2": [-0.4, 2.0, 3.7], "r²SCAN+rVV10": [-0.8, 1.7, 3.4], "optB88-vdW": [-1.0, 1.5, 3.3], "RPBE": [-1.5, 1.1, 2.9], "range": [1.1, 0.9, 0.8], "range_without_RPBE": [0.6, 0.5, 0.4]}}, "backward": {"rev-vdW-DF2_zero_point_change_to_the_top_eV": -0.04, "rev-vdW-DF2_prefactor_over_the_top_at_300_°C_per_s": "7.1e+12", "log10_rate_constant_per_s": {"rev-vdW-DF2": [7.2, 8.2, 8.9], "r²SCAN+rVV10": [6.7, 7.8, 8.6], "optB88-vdW": [6.3, 7.5, 8.3], "RPBE": [5.9, 7.1, 8.0], "range": [1.3, 1.1, 0.9], "range_without_RPBE": [0.9, 0.7, 0.6]}}}, "in_rev-vdW-DF2": {"apart": {"CH3C(CH)O*": "C to 1 Rh and 1 Si; O to 1 Si", "CH3C(C)O*": "C to 2 Rh and 1 Si; O to 1 Si", "H*": "H to 1 Si"}, "along_the_path": {"before": {"eV_against_the_top_on_the_structures_mesh": -0.72, "parting_C1–H2_Å": 1.1, "bonded": "C to 1 Rh and 1 Si (×2); O to 1 Si"}, "top": {"eV_against_the_top_on_the_structures_mesh": 0.0, "parting_C1–H2_Å": 1.64, "bonded": "C to 2 Rh and 1 Si; H to 1 Rh; O to 1 Si"}, "after": {"eV_against_the_top_on_the_structures_mesh": -0.42, "parting_C1–H2_Å": 2.62, "bonded": "C to 2 Rh and 1 Si; H to 2 Rh; O to 1 Si"}}, "at_the_top": {"bonds_to_the_slab_Å": {"C1–Si(s)": [1.79], "C1–Rh(s)": [2.17, 2.41], "H2–Rh(s)": [1.62], "O8–Si(s)": [1.73]}, "own_bonds_Å": {"C1–C3": 1.39, "C3–C4": 1.49, "C4–H5": 1.1, "C4–H6": 1.1, "C4–H7": 1.1, "C3–O8": 1.36}, "bader_charge_e": -1.54, "bader_charges_e": {"C1": -0.97, "H2": 0.03, "C3": 0.56, "C4": 0.04, "H5": 0.03, "H6": 0.04, "H7": 0.04, "O8": -1.31}, "work_function_eV": {"clean": 4.84, "with_it": 4.55}, "d_band_centre_of_the_bonded_atoms_when_clean_eV": -2.06, "largest_move_of_a_slab_atom_Å": 0.36, "wavenumbers_cm-1": "768i 60 156 164 167 294 316 396 493 519 585 677 932 990 1023 1203 1349 1388 1411 1461 1849 2934 2995 3052", "structure_Å": "C1 0.00 0.00 1.13; H2 -0.77 1.43 0.94; C3 1.07 0.19 2.00; C4 1.34 -0.65 3.20; H5 0.70 -1.54 3.21; H6 1.15 -0.06 4.11; H7 2.40 -0.94 3.22; O8 1.87 1.27 1.85; Rh(s) -0.41 1.20 -0.63; Rh(s) 1.51 -0.78 -0.58; Si(s) -0.80 -1.32 0.23; Si(s) 1.90 1.64 0.16"}}, "run_times": ["a search for a fragment's poses with the learned potential PET-MAD (104 atoms): 1,346 s on 16 vCPUs (Intel Xeon).", "a search for a step's saddles with the learned potential PET-MAD (104 atoms): 594 s on 16 vCPUs (AMD EPYC).", "rev-vdW-DF2 search for a saddle and its ends in our DFT code, with the learned potential PET-MAD choosing the steps, 2 runs (104 atoms): 577 to 1,429 s each on 16 vCPUs (AMD EPYC, Intel Xeon).", "rev-vdW-DF2 relaxation of a slab in our DFT code (96 atoms): 34 s on 16 vCPUs (AMD EPYC).", "rev-vdW-DF2 single point on a slab in our DFT code, with a search for lower electronic states, 3 runs (96 to 104 atoms): 30 to 297 s each on 16 vCPUs (AMD EPYC).", "r²SCAN+rVV10 single point on a slab in our DFT code, with a search for lower electronic states, 2 runs (96 to 104 atoms): 127 to 138 s each on 16 vCPUs (AMD EPYC).", "optB88-vdW single point on a slab in our DFT code, with a search for lower electronic states, 2 runs (96 to 104 atoms): 26 to 43 s each on 16 vCPUs (AMD EPYC).", "RPBE single point on a slab in our DFT code, with a search for lower electronic states, 2 runs (96 to 104 atoms): 19 to 34 s each on 16 vCPUs (AMD EPYC).", "searches for saddles and their ends with a learned potential, and not DFT (104 atoms): 26 s on one shared H100.", "rev-vdW-DF2 force constants of an adsorbate by finite differences in our DFT code, 2 runs (104 atoms): 472 to 541 s each on 16 vCPUs (AMD EPYC)."]}